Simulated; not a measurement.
{"formula": "Cs2NpV3F12", "space_group": "C2/m", "property": "electric field gradients and quadrupole couplings", "method": {"name": "r²SCAN+U (U = 1 eV on Np and 1 eV on V)", "program": "dft", "known_error": "In our tests on 74 crystals, none a known magnet or with a U, 83 quadrupole couplings lay typically 10% from the measured ones, but small ones can be far off, and in four salts with nearly degenerate d orbitals Fe's Mössbauer splittings were mostly 1.6 to 3 times too large."}, "notes": ["The gradients are for atoms at rest. Vzz is the tensor's principal value of largest size. A coupling is the size of eQVzz/h, for the isotope's tabulated quadrupole moment Q (Stone, IAEA, INDC(NDS)-0833, 2021). A site's number counts its element's sites in the structure's order.", "Spin–orbit coupling is left out, which can move the gradients at and beside Np. In our tests it moved some heavy elements' by next to nothing, and Bi's in Bi₂Se₃ by over half.", "The gradients are those of the magnetic state, whose order, uneven filling of the orbitals or slight distortion can give a site a gradient or an asymmetry that the structure's symmetry forbids. Where it makes a site's atoms differ, the largest is given. An NQR line leaves out the hyperfine field of that order, which would split it.", "The remaining notes are on the crystal's structure and ground state.", "The ground state's moments on neptunium are the spins alone, without the orbital moments that spin–orbit coupling brings. The real moments on neptunium, and their order, may be quite different, or they may vanish.", "r²SCAN+U can choose the wrong magnetic order, or give one to a crystal that really has none.", "With a U, an order of the d orbitals can distort a crystal far more than it really does."], "caution": "Some of these results are doubtful; see the notes after them.", "values": {"sites": {"Cs": {"Vzz_1e21_V_per_m2": -6.22, "asymmetry": 0.08, "isotope": "133Cs", "quadrupole_coupling_size_MHz": 0.516, "highest_NQR_line_MHz": 0.111}, "Np": {"Vzz_1e21_V_per_m2": null}, "V1": {"Vzz_1e21_V_per_m2": 1.67, "asymmetry": 0.35, "Vzz_axis": "at 64° to its shortest bond (to F)", "isotope": "51V", "quadrupole_coupling_size_MHz": 2.1, "highest_NQR_line_MHz": 0.444}, "V2": {"Vzz_1e21_V_per_m2": -3.01, "asymmetry": 0.44, "Vzz_axis": "at 50° to its shortest bond (to F)", "isotope": "51V", "quadrupole_coupling_size_MHz": 3.79, "highest_NQR_line_MHz": 0.795}, "F1": {"Vzz_1e21_V_per_m2": 4.0, "asymmetry": 0.12}, "F2": {"Vzz_1e21_V_per_m2": -3.64, "asymmetry": 0.82}, "F3": {"Vzz_1e21_V_per_m2": 3.93, "asymmetry": 0.47}, "F4": {"Vzz_1e21_V_per_m2": 6.26, "asymmetry": 0.16}}}, "structure": {"cell": {"a": 12.858, "b": 7.419, "c": 7.762, "beta": 125.28}, "sites": [["Cs", "4i", 0.3968, 0, 0.6384], ["Np", "2a", 0, 0, 0], ["V", "2c", 0, 0, 0.5], ["V", "4e", 0.25, 0.25, 0], ["F", "4i", 0.0969, 0, 0.3607], ["F", "4i", 0.2334, 0, 0.0917], ["F", "8j", 0.1059, 0.28, 0.0275], ["F", "8j", 0.1198, 0.1965, 0.6937]], "relaxed_in": "r²SCAN+U (U = 1 eV on Np and 1 eV on V)", "starting_structure": "a calculated one from the Alexandria database"}, "ground_state": {"method": "r²SCAN+U", "program": "dft", "energy_above_hull_meV_per_atom": 47, "magnetic_order": "ferromagnetic", "kind_of_order_is_decided_in_this_method": false}, "notes_on_the_results": {"notes": ["In 10²¹ V/m², Vzz comes out as +31.1 (asymmetry 0.60) at Np. That isn't given as a value, since the f shell may be partly filled, and this calculation can't be relied on for which of its orbitals are filled.", "By Löwdin's projections, V1's d orbitals hold 3.36 electrons, and dxy + dx²−y² − (dxz + dyz)/2 − dz² is +0.11, with z along the axis of Vzz; V2's d orbitals hold 3.33 electrons, and dxy + dx²−y² − (dxz + dyz)/2 − dz² is −0.08, with z along the axis of Vzz. These counts move charge from anions to cations, so they compare only between sites with like neighbours, and to about 0.03 electron. A positive imbalance makes Vzz more positive, but uneven p orbitals, which aren't counted, often outweigh it.", "At Cs, F1, F2, F3 and F4, a coarser mesh of k-points may change the gradient by up to a quarter, or by 0.04 × 10²¹ V/m² where it is small.", "Where the asymmetry is near 1, Vzz's sign and axis say little.", "The remaining notes are on the crystal's structure and ground state.", "The crystal's relaxation moved far from the starting structure.", "The crystal's relaxation began in space group R-3m with 18 atoms in the primitive cell, and didn't keep that symmetry.", "The magnetic order is undecided, since the lowest states are too close to rank with confidence.", "The electrons with a U may settle in several states, and this is the lowest that a search found in this cell.", "The ground state's Fermi level lies about 0.1 eV below a gap of about 1.9 eV, with 1 hole between them for every 18 atoms.", "The crystal comes out as a metal with its U, which suits insulators: a U favours moments, and an order of charges or orbitals that would open a gap can be missed."]}, "run_times": {"this_property": ["r²SCAN+U single point with electric field gradients, 2 runs (18 atoms, spin-polarised): 1.8 min (300 k-points) and 4.4 min (576 k-points) on 16 vCPUs (Intel Xeon).", "r²SCAN+U single point (18 atoms, 320 k-points, spin-polarised): 65 s on 16 vCPUs (AMD EPYC).", "Together these used 1.9 vCPU-hours."]}}